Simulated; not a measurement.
{"material": "amorphous Sb₅₆Te₄₄", "family": "selector and phase-change alloys", "design": {"base": "Te", "second": "Sb", "second_percent": 56, "third": null, "third_percent": 0, "fourth": null, "fourth_percent": 0}, "nominal_atomic_percent": {"Sb": 56.0, "Te": 44.0}, "method": "One cell of this glass, which learned potentials quenched from the melt and DFT then relaxed. One cell's values scatter about the glass's. The melts were cooled under a load, which was chosen to bring six trial glasses near their measured densities. So fast a quench leaves more disorder than a real glass has, and the composition may really crystallise or unmix. VASP then calculated the cells in r²SCAN+rVV10 at one k-point, without spin. A learned potential proposes how the ions follow a strain or a field, and directions in which it slides are pinned. That can leave one cell's modulus a fifth too high. The moduli are Voigt's averages, an upper bound. Neighbours are counted within 0.4 Å of the sum of their covalent radii but not across four-membered rings, and their means are over the atoms. The mean bond length averages each kind of bond's median. The formation energy is from the elements' crystals and molecules, with no correction. The electrons' responses are plain r²SCAN's. The spectrum is of independent electrons on a finer mesh, with the empty bands raised by HSE06's shift. Tauc's line is fitted where α is 100,000 to 400,000 per cm. The index is at 1550 nm, from that spectrum alone. The index leaves out the defects' absorption, below the Tauc gap or under 0.25 eV in r²SCAN. A nearly gapless cell's index can be a fifth from the others'.", "check_against_measurements": {"summary": "Against measurements on chalcogenide films and glasses, this method's mean error, and its root-mean-square error in a change, were: density 3% low and 4% (32 cases, and 1 with no value); Young's modulus 14% low and 20% (32 cases); index 7% high and 11% (18 cases); dielectric constant κ 4% high and 24% (8 cases, and 2 with no value); Tauc gap 22% low and 29% (27 cases). Over amorphous materials of all sorts, they were 1% high and 2% for 50 bond lengths, and 1% high and 13% for 53 coordination numbers. Between like materials the Tauc gap did no better than predicting no change. There were too few cases to judge dielectric constant κ. No formation energy or thermal conductivity was compared.", "properties": {"density": {"bar": "met", "least_change_taken_as_resolved": "10%"}, "Young's modulus": {"bar": "missed, with an error in a change of 20%, against a bar of 13% and 44% for predicting no change", "least_change_taken_as_resolved": "22%"}, "refractive index": {"bar": "missed, with an error in a change of 11%, against a bar of 3.5% and 22% for predicting no change", "least_change_taken_as_resolved": "13%"}, "mean bond length": {"bar": "missed, with an error in a change of 2.7% among films, against a bar of 2% and 22% for predicting no change", "least_change_taken_as_resolved": "4%"}, "mean coordination number": {"bar": "missed, with an error in a change of 13% (15% among films), against a bar of 10% and 69% for predicting no change", "least_change_taken_as_resolved": "17%"}}, "failed": {"Tauc gap, between like materials": "an error in a change of 29%, against a bar of 9% and 24% for predicting no change"}}, "atoms_in_the_cell": {"Sb": 56, "Te": 44}, "density_g_per_cm3": 5.886, "youngs_modulus_gpa": 20.071, "mean_coordination": 2.74, "mean_bond_length_angstrom": 2.892, "formation_energy_ev_per_atom": 0.045, "bulk_modulus_gpa": 18.089, "shear_modulus_gpa": 7.631, "failures": [], "structure_from_the_learned_potential": {"cubic_cell_side_angstrom": 14.872, "positions_angstrom": {"Sb": [[7.09, 10.822, 14.166], [7.389, 14.615, 5.357], [9.968, 5.469, 6.305], [9.25, 5.457, 2.355], [5.68, 0.974, 1.632], [10.033, 11.085, 8.547], [14.156, 5.817, 9.161], [7.409, 8.289, 6.813], [1.587, 14.484, 14.34], [10.074, 1.551, 1.749], [2.134, 0.534, 7.347], [5.253, 3.102, 6.31], [8.678, 0.455, 9.335], [10.887, 1.343, 5.428], [0.255, 2.105, 11.107], [1.804, 11.268, 8.204], [4.863, 5.6, 7.763], [7.14, 7.184, 11.144], [6.346, 14.195, 8.075], [5.737, 7.35, 1.146], [12.314, 12.466, 11.71], [12.418, 14.516, 1.593], [14.116, 10.916, 0.001], [2.385, 6.398, 11.572], [5.884, 0.375, 12.888], [7.244, 4.924, 0.386], [2.25, 9.413, 2.435], [3.676, 4.076, 9.995], [6.901, 11.297, 11.203], [3.472, 12.078, 2.782], [5.488, 10.534, 4.277], [8.435, 14.025, 13.719], [9.156, 13.073, 11.024], [2.504, 10.777, 11.113], [7.625, 5.943, 8.554], [9.665, 9.16, 13.945], [13.123, 14.041, 8.293], [1.383, 0.466, 3.535], [12.685, 6.86, 1.458], [4.174, 7.622, 3.813], [1.555, 7.053, 14.346], [14.685, 3.291, 0.747], [14.366, 4.834, 5.299], [11.665, 5.823, 12.201], [3.299, 4.824, 3.065], [9.022, 6.47, 13.202], [11.544, 7.19, 9.688], [0.288, 12.308, 12.535], [5.399, 8.617, 13.451], [7.914, 11.78, 5.227], [12.152, 11.557, 5.24], [12.979, 9.374, 10.908], [4.003, 9.497, 7.397], [11.92, 4.201, 8.388], [1.103, 10.233, 5.097], [4.536, 1.538, 8.651]], "Te": [[12.023, 0.232, 10.874], [13.587, 9.456, 3.869], [1.142, 3.274, 8.567], [3.663, 5.29, 0.171], [11.548, 12.359, 14.508], [0.89, 14.181, 9.626], [2.544, 3.375, 5.529], [0.001, 4.779, 12.352], [7.57, 6.219, 4.635], [11.73, 4.581, 4.191], [10.766, 12.349, 2.958], [6.362, 3.461, 2.879], [2.504, 1.917, 1.347], [4.377, 12.786, 0.199], [3.541, 12.913, 6.693], [13.594, 7.173, 6.707], [2.213, 7.684, 6.043], [9.37, 1.854, 13.903], [4.374, 8.472, 9.996], [13.816, 1.036, 14.058], [2.801, 9.646, 14.274], [13.22, 1.922, 7.067], [13.074, 10.934, 8.496], [5.434, 5.124, 12.158], [13.203, 8.256, 13.837], [14.333, 13.337, 5.504], [8.122, 14.367, 2.099], [4.801, 13.293, 11.141], [10.762, 3.462, 10.828], [8.901, 2.855, 6.77], [10.141, 8.92, 6.569], [4.784, 0.047, 4.168], [11.792, 4.373, 0.396], [0.461, 13.069, 1.93], [7.266, 9.738, 2.27], [0.798, 8.554, 10.259], [7.01, 11.229, 7.964], [2.772, 1.713, 12.291], [10.282, 13.804, 6.889], [0.6, 5.896, 2.865], [9.502, 9.37, 10.805], [7.102, 2.139, 11.03], [13.858, 1.975, 3.207], [10.161, 8.149, 1.949]]}}, "structure_relaxed_by_dft": {"cubic_cell_side_angstrom": 15.194, "positions_angstrom": {"Sb": [[7.781, 11.105, 0.27], [7.31, 14.641, 5.399], [10.042, 5.391, 6.268], [8.82, 4.193, 2.275], [5.461, 0.709, 1.66], [10.061, 11.245, 8.978], [14.206, 5.909, 9.195], [7.62, 8.164, 7.231], [1.659, 15.015, 14.669], [10.021, 1.598, 1.658], [1.831, 1.289, 7.501], [5.555, 3.606, 6.228], [8.7, 0.654, 9.187], [11.433, 0.951, 5.452], [0.426, 2.222, 11.434], [1.719, 11.271, 8.261], [5.503, 5.406, 8.513], [7.7, 7.62, 11.267], [6.328, 14.357, 8.199], [6.204, 6.91, 1.024], [12.663, 12.538, 11.888], [12.726, 14.69, 1.525], [14.581, 10.906, 15.021], [3.37, 6.688, 11.286], [6.066, 0.396, 13.212], [7.783, 4.856, 14.857], [2.157, 9.606, 2.199], [4.683, 3.295, 10.372], [7.074, 11.868, 11.558], [3.135, 12.297, 2.768], [4.489, 11.322, 5.257], [8.672, 14.306, 13.765], [9.363, 13.728, 11.049], [2.361, 10.999, 11.101], [8.319, 5.891, 8.95], [10.217, 9.442, 14.836], [13.369, 14.421, 8.566], [0.967, 0.404, 3.626], [12.551, 6.772, 1.687], [4.041, 7.946, 3.749], [2.293, 7.569, 13.839], [14.828, 3.528, 0.215], [14.48, 4.866, 5.084], [12.003, 5.825, 12.471], [3.133, 5.214, 3.081], [9.42, 6.834, 13.476], [11.901, 7.461, 10.04], [0.247, 12.526, 12.726], [6.44, 8.923, 14.105], [7.321, 11.709, 5.379], [12.37, 11.916, 5.386], [13.432, 9.367, 11.458], [3.87, 9.374, 7.532], [11.994, 4.187, 8.583], [0.867, 10.382, 4.703], [4.667, 1.544, 8.05]], "Te": [[12.341, 0.065, 11.222], [13.517, 9.764, 3.756], [1.606, 3.59, 9.156], [3.827, 5.67, 0.079], [12.052, 12.201, 15.015], [0.986, 14.637, 9.539], [2.864, 4.396, 5.903], [0.18, 4.785, 12.76], [7.764, 6.495, 4.924], [11.872, 4.843, 3.936], [10.963, 13.42, 3.446], [6.161, 3.498, 2.605], [2.37, 1.799, 1.502], [4.592, 13.103, 0.537], [3.339, 13.238, 6.965], [13.72, 7.119, 6.686], [1.974, 7.937, 5.785], [9.898, 1.652, 14.022], [4.73, 9.003, 10.451], [14.242, 1.03, 14.172], [3.824, 9.89, 14.448], [13.449, 2.106, 7.323], [13.181, 11.484, 9.083], [5.814, 5.636, 12.307], [13.587, 8.209, 14.225], [14.51, 13.68, 5.805], [8.084, 14.776, 2.002], [4.852, 13.654, 11.57], [10.967, 3.511, 11.116], [9.173, 2.706, 6.147], [10.241, 9.233, 6.937], [4.729, 0.091, 4.374], [11.992, 4.351, 0.221], [0.111, 13.371, 2.018], [7.277, 10.18, 2.93], [0.816, 8.652, 10.472], [6.985, 11.203, 8.769], [2.908, 1.66, 12.747], [10.386, 14.138, 7.205], [0.434, 6.155, 2.77], [9.977, 9.893, 11.495], [7.221, 2.211, 11.33], [13.855, 1.868, 3.076], [10.107, 8.167, 2.172]]}}, "run_times": ["melt and quench on a learned NEP in LAMMPS, and an anneal on PET-MAD-S 1.6, 6 runs (100 atoms): 803 to 1,059 s each on 4 vCPUs (Intel Xeon).", "r²SCAN+rVV10 relaxation in VASP, 6 runs (100 atoms): 669 to 1,993 s each on 16 vCPUs (AMD EPYC).", "r²SCAN response to a field in VASP, with no result, 2 runs: 151 to 11,154 s each on 16 vCPUs (AMD EPYC).", "r²SCAN+rVV10 elastic constants in VASP, 6 runs (100 atoms): 903 to 1,572 s each on 16 vCPUs (AMD EPYC, Intel Xeon).", "HSE06 levels in VASP, 4 runs (100 atoms): 135 to 190 s each on 16 vCPUs (AMD EPYC, Intel Xeon).", "r²SCAN optical spectrum in VASP, 4 runs (100 atoms): 480 to 791 s each on 16 vCPUs (AMD EPYC, Intel Xeon).", "r²SCAN response to a field in VASP, 2 runs (100 atoms): 4,506 to 9,052 s each on 16 vCPUs (AMD EPYC).", "r²SCAN+rVV10 force constants in VASP (100 atoms): 1,044 s on 16 vCPUs (AMD EPYC)."]}